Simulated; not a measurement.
{"material": "ScSb on ZnO(0001)", "family": "contacts to zinc oxide and gallium oxide", "design": {"semiconductor": "ZnO", "face": "(0001)", "contact": "ScSb"}, "name": "ScSb on ZnO(0001)", "semiconductor": "ZnO", "semiconductor_face": "(0001)", "contact": "ScSb", "contact_structure": "relaxed from COD 1527139", "contact_space_group": "Fm-3m", "spin": "none, so any magnetic order is left out", "terminating_element": null, "segregated_element": null, "method": "Periodic cells of alternating semiconductor and contact, each with two interfaces and its own orientation of the contact, which takes the strain. The learned potential PET-MAD chose each cell's endings and arrangement. Our DFT code then relaxed all but the semiconductor's middle in r²SCAN (PAW, 480 eV). A barrier joins r²SCAN's Fermi level to the bulk's HSE06 band edges through the electrostatic potential in that middle, with spin–orbit coupling in the valence edge. It is the named face's, and the interface energy is the mean of that face's and the opposite one's. The interface energy is against the bulk semiconductor and the strained contact, whose strain energy is the learned potential's, at the chemical potentials given, which are in the middle of any range that is left free, and against the pure element for any added atoms. That with no reservoir has each cell at the potentials that favour it least, of those that the two crystals allow. A relaxation has settled once its forces are under 0.12 eV/Å and the next step promises under 0.03 eV, or once they are under 0.35 eV/Å and two steps have gained under 0.03 eV.", "check_against_measurements": {"summary": "This method failed its comparison with measurements on such contacts. Against published electron barriers of 28 contacts on ZnO and β-Ga₂O₃, it was 0.57 eV off (root mean square), and 0.28 eV too low on average. The difference between two contacts was 0.75 eV off, which is worse than the 0.25 eV of predicting none, as it makes barriers vary with the metal far more than measured ones do. Compounds and interface energies are unchecked. That comparison came before the search was made to favour stoichiometric faces, and a rerun of most of its cases was still worse than predicting none. The calculated gaps of ZnO and β-Ga₂O₃ are only 2.50 and 4.19 eV, against a measured 3.35 (as quoted in Allen's thesis, University of Canterbury, 2008) and 4.88 (as quoted by Mock et al., Physical Review B 96, 245205, 2017), so hole barriers are probably too low. So these values are this method's, and aren't known to be a real contact's.", "properties": {}}, "notes": ["on this polar face the barrier is rough, as the potential's slope in the semiconductor's middle is followed in a straight line to the face", "every interface is clean and at 0 K; the search lets the outer 3 to 4 Å of each crystal mix, which for a reactive metal can take up most or all of the contact, as that may be only 11 Å thick", "the search is short and can miss the lowest arrangement, and the barriers have no image lowering or band bending", "the k-mesh is shifted to leave out the zone's centre, so states at a band's very edge aren't sampled; a negative barrier means that the Fermi level lies in the band, and its size is rough", "VASP supplied the band edges' small steps from the k-mesh to the true extrema, and the spin–orbit shift", "in choosing the cells, any more or less O than a stoichiometric face has was priced at whichever end of the semiconductor's range of chemical potentials favours it least", "the search could add or remove outer atoms, so the element that meets the contact needn't be the one that usually ends this face"], "caution": "Some of these results are doubtful; see the notes after them.", "electron_barrier_eV": -1.02, "hole_barrier_eV": 3.51, "hse06_band_gap_eV": 2.5, "interface_energy_J_per_m2": -2.93, "interface_energy_with_no_reservoir_J_per_m2": -0.62, "values_are": "means over the cells", "cells_without_a_result": 0, "barrier_standard_error_eV": 0.27, "barrier_standard_error_is": "from the 0.27 eV by which such a contact's cells usually scatter", "chemical_potentials_against_the_elements_eV": {"Zn": -1.64, "O": -1.64, "Sc": -1.14, "Sb": -1.14}, "cells": [{"contact_face": "(111)", "contact_strains_percent": [3.0, 3.0], "area_angstrom2": 63.6, "formula": "O61Sb16Sc22Zn54", "electron_barrier_eV": -1.02, "hole_barrier_eV": 3.51, "interface_energy_J_per_m2": -2.93, "rough_electron_barrier_at_the_opposite_face_eV": 0.44, "depth_of_the_deepest_atom_whose_bonding_differs_from_the_bulks_angstrom": 5.1, "k_mesh": [4, 4, 1], "largest_force_eV_per_angstrom": 0.099, "relaxation_settled": true, "thickest_mixed_layer_angstrom": 3.7, "contact_atoms": 38, "contact_atoms_over_3.6_angstrom_from_the_semiconductors": 16, "structure_from_the_learned_potential": {"lattice_angstrom": [[-1.619, 8.415, 0.0], [-6.478, -5.61, 0.0], [-1.449, 2.559, 36.822]], "species": ["Zn", "Sb", "Sb", "Sb", "Sb", "Sc", "Sc", "O", "O", "O", "O", "O", "O", "O", "Sc", "Sc", "Zn", "Zn", "Zn", "Zn", "O", "O", "O", "O", "O", "O", "O", "Zn", "Zn", "Zn", "Zn", "Zn", "Zn", "Zn", "O", "O", "O", "O", "O", "O", "O", "Zn", "Zn", "Zn", "Zn", "Zn", "Zn", "Zn", "O", "O", "O", "O", "O", "O", "O", "Zn", "Zn", "Zn", "Zn", "Zn", "Zn", "Zn", "O", "O", "O", "O", "O", "O", "O", "Zn", "Zn", "Zn", "Zn", "Zn", "Zn", "Zn", "O", "O", "O", "O", "O", "O", "O", "Zn", "Zn", "Zn", "Zn", "Zn", "Zn", "Zn", "O", "O", "O", "O", "O", "O", "O", "Zn", "Zn", "Zn", "Zn", "Zn", "Zn", "Zn", "Zn", "Zn", "Zn", "Zn", "Zn", "O", "O", "O", "O", "O", "Zn", "Zn", "O", "Sc", "O", "O", "O", "Sc", "O", "O", "O", "Sc", "Sc", "Sc", "Sc", "Sb", "Sb", "Sb", "Sb", "Sc", "Sc", "Sc", "Sc", "Sb", "Sb", "Sb", "Sb", "Sc", "Sc", "Sc", "Sc", "Sb", "Sb", "Sb", "Sb", "Sc", "Sc", "Sc", "Sc"], "cartesian_positions_angstrom": [[-5.644, -3.312, -14.161], [-4.022, 1.412, -13.764], [-8.043, 2.68, -13.805], [-3.132, -2.685, -13.827], [-7.271, -1.304, -13.816], [-3.25, 3.773, -12.06], [-4.797, -0.935, -11.572], [-3.187, 5.43, -10.77], [-1.84, 2.884, -10.764], [-4.705, 2.975, -10.749], [-4.938, -2.766, -10.756], [-6.358, 0.019, -10.734], [-3.26, -0.117, -10.71], [-1.653, 8.414, -10.523], [-6.389, 1.93, -10.315], [-6.605, -3.671, -10.257], [-1.657, -1.066, -10.231], [-1.466, 4.773, -10.023], [-3.292, 1.663, -10.032], [-4.95, 4.876, -9.997], [-6.517, -3.715, -8.236], [-6.441, 1.898, -8.276], [-1.612, -0.979, -8.213], [-1.6, 4.696, -8.1], [-3.23, 1.847, -8.109], [-4.887, 4.684, -8.084], [-4.863, -0.936, -8.029], [-1.637, 8.396, -7.586], [-3.247, -0.078, -7.527], [-6.411, 0.013, -7.507], [-4.898, -2.748, -7.486], [-3.241, 5.618, -7.473], [-4.844, 2.805, -7.486], [-1.642, 2.822, -7.471], [-4.875, -2.82, -5.515], [-6.486, 0.027, -5.53], [-3.218, -0.003, -5.532], [-4.86, 2.804, -5.537], [0.003, 0.003, -5.613], [-1.621, 2.806, -5.527], [-3.238, 5.608, -5.52], [-6.485, -3.758, -4.901], [-1.608, 4.682, -4.9], [-4.856, -0.929, -4.923], [-6.49, 1.884, -4.902], [-1.607, -0.929, -4.906], [-3.243, 1.854, -4.903], [-4.866, 4.678, -4.901], [-6.478, -3.74, -2.929], [-1.619, 4.675, -2.929], [-4.858, -0.935, -2.929], [-6.478, 1.87, -2.929], [-1.619, -0.935, -2.929], [-3.239, 1.87, -2.929], [-4.858, 4.675, -2.929], [-4.858, -2.805, -2.296], [-6.478, 0.0, -2.296], [-3.239, 0.0, -2.296], [-4.858, 2.805, -2.296], [0.0, 0.0, -2.296], [-1.619, 2.805, -2.296], [-3.239, 5.61, -2.296], [-4.858, -2.805, -0.316], [-6.478, 0.0, -0.316], [-3.239, 0.0, -0.316], [-4.858, 2.805, -0.316], [0.0, 0.0, -0.316], [-1.619, 2.805, -0.316], [-3.239, 5.61, -0.316], [-6.478, -3.74, 0.316], [-1.619, 4.675, 0.316], [-4.858, -0.935, 0.316], [-6.478, 1.87, 0.316], [-1.619, -0.935, 0.316], [-3.239, 1.87, 0.316], [-4.858, 4.675, 0.316], [-6.478, -3.74, 2.296], [-1.619, 4.675, 2.296], [-4.858, -0.935, 2.296], [-6.478, 1.87, 2.296], [-1.619, -0.935, 2.296], [-3.239, 1.87, 2.296], [-4.858, 4.675, 2.296], [-4.858, -2.805, 2.929], [-6.478, 0.0, 2.929], [-3.239, 0.0, 2.929], [-4.858, 2.805, 2.929], [0.0, 0.0, 2.929], [-1.619, 2.805, 2.929], [-3.239, 5.61, 2.929], [-4.852, -2.794, 4.972], [-6.491, -0.017, 4.971], [-3.219, 0.015, 5.042], [-4.824, 2.811, 4.917], [-0.016, 0.01, 4.926], [-1.627, 2.785, 4.911], [-3.268, 5.602, 4.927], [-6.485, -3.738, 5.514], [-1.669, 4.645, 5.464], [-4.864, -0.934, 5.472], [-6.473, 1.901, 5.419], [-1.565, -0.986, 5.529], [-3.226, 1.938, 5.621], [-4.864, 4.664, 5.546], [-6.69, 0.047, 7.785], [-3.052, 0.301, 7.551], [-4.834, -2.847, 8.059], [-4.653, 2.565, 7.908], [-3.3, 5.486, 8.23], [-6.456, 1.908, 7.41], [-1.74, 4.566, 7.48], [-4.875, 4.543, 7.571], [-1.594, -1.013, 7.631], [-4.786, -0.774, 7.765], [-1.81, 2.646, 8.016], [-8.055, 2.83, 8.104], [-6.506, -3.684, 7.519], [-4.843, -0.344, 9.868], [-1.514, 2.801, 10.052], [-7.611, 3.127, 9.998], [-4.747, 1.773, 9.853], [-6.279, -3.582, 10.87], [-6.783, 0.115, 9.917], [-4.752, -2.409, 10.084], [-3.38, 4.693, 10.296], [-6.548, 1.906, 11.062], [-3.388, 2.551, 11.035], [-1.526, 4.741, 11.103], [-4.644, 5.903, 11.311], [-4.513, -0.166, 12.734], [-2.283, 6.835, 12.906], [-1.394, 2.658, 13.2], [-5.511, 3.869, 12.965], [-3.033, -2.061, 14.733], [-6.297, -4.937, 14.688], [-3.841, 2.044, 14.706], [-7.024, -0.582, 14.659], [-2.216, 0.241, 16.319], [-5.466, -2.542, 16.254], [-3.011, 4.457, 16.26], [-6.255, 1.663, 16.312], [-5.431, 4.029, 17.962], [-2.215, 6.76, 18.002], [-4.659, -0.25, 18.01], [-1.4, 2.623, 18.008], [-3.011, -2.089, 19.636], [-6.256, -4.893, 19.567], [-3.848, 2.11, 19.579], [-7.074, -0.675, 19.667], [-6.232, 1.782, 21.376], [-3.129, 4.376, 21.344], [-5.386, -2.643, 21.318], [-2.2, 0.269, 21.263]]}, "structure_relaxed_in_r2scan": {"lattice_angstrom": [[-1.619, 8.415, 0.0], [-6.478, -5.61, 0.0], [-1.454, 2.588, 36.734]], "species": ["Zn", "Sb", "Sb", "Sb", "Sb", "Sc", "Sc", "O", "O", "O", "O", "O", "O", "O", "Sc", "Sc", "Zn", "Zn", "Zn", "Zn", "O", "O", "O", "O", "O", "O", "O", "Zn", "Zn", "Zn", "Zn", "Zn", "Zn", "Zn", "O", "O", "O", "O", "O", "O", "O", "Zn", "Zn", "Zn", "Zn", "Zn", "Zn", "Zn", "O", "O", "O", "O", "O", "O", "O", "Zn", "Zn", "Zn", "Zn", "Zn", "Zn", "Zn", "O", "O", "O", "O", "O", "O", "O", "Zn", "Zn", "Zn", "Zn", "Zn", "Zn", "Zn", "O", "O", "O", "O", "O", "O", "O", "Zn", "Zn", "Zn", "Zn", "Zn", "Zn", "Zn", "O", "O", "O", "O", "O", "O", "O", "Zn", "Zn", "Zn", "Zn", "Zn", "Zn", "Zn", "Zn", "Zn", "Zn", "Zn", "Zn", "O", "O", "O", "O", "O", "Zn", "Zn", "O", "Sc", "O", "O", "O", "Sc", "O", "O", "O", "Sc", "Sc", "Sc", "Sc", "Sb", "Sb", "Sb", "Sb", "Sc", "Sc", "Sc", "Sc", "Sb", "Sb", "Sb", "Sb", "Sc", "Sc", "Sc", "Sc", "Sb", "Sb", "Sb", "Sb", "Sc", "Sc", "Sc", "Sc"], "cartesian_positions_angstrom": [[-5.667, -3.346, -13.99], [-4.052, 1.394, -13.778], [-8.11, 2.664, -13.836], [-3.149, -2.701, -13.83], [-7.289, -1.316, -13.82], [-3.26, 3.764, -12.075], [-4.778, -0.923, -11.577], [-3.193, 5.432, -10.769], [-1.841, 2.892, -10.75], [-4.696, 2.971, -10.733], [-4.931, -2.761, -10.752], [-6.354, -0.002, -10.716], [-3.256, -0.108, -10.684], [-1.633, 8.41, -10.493], [-6.372, 1.911, -10.312], [-6.602, -3.668, -10.276], [-1.645, -1.064, -10.248], [-1.479, 4.769, -10.027], [-3.282, 1.682, -10.028], [-4.944, 4.87, -10.004], [-6.513, -3.712, -8.243], [-6.432, 1.896, -8.265], [-1.605, -0.976, -8.208], [-1.6, 4.699, -8.096], [-3.225, 1.849, -8.097], [-4.886, 4.684, -8.083], [-4.862, -0.935, -7.993], [-1.63, 8.402, -7.598], [-3.236, -0.076, -7.534], [-6.416, 0.02, -7.506], [-4.899, -2.756, -7.491], [-3.241, 5.62, -7.483], [-4.838, 2.807, -7.488], [-1.631, 2.825, -7.478], [-4.875, -2.824, -5.507], [-6.486, 0.028, -5.517], [-3.213, -0.003, -5.523], [-4.857, 2.804, -5.531], [0.007, 0.003, -5.612], [-1.617, 2.806, -5.525], [-3.237, 5.607, -5.519], [-6.484, -3.759, -4.902], [-1.608, 4.682, -4.902], [-4.853, -0.929, -4.932], [-6.488, 1.887, -4.903], [-1.601, -0.929, -4.91], [-3.239, 1.855, -4.906], [-4.864, 4.68, -4.903], [-6.478, -3.74, -2.929], [-1.619, 4.675, -2.929], [-4.858, -0.935, -2.929], [-6.478, 1.87, -2.929], [-1.619, -0.935, -2.929], [-3.239, 1.87, -2.929], [-4.858, 4.675, -2.929], [-4.858, -2.805, -2.296], [-6.478, 0.0, -2.296], [-3.239, 0.0, -2.296], [-4.858, 2.805, -2.296], [0.0, 0.0, -2.296], [-1.619, 2.805, -2.296], [-3.239, 5.61, -2.296], [-4.858, -2.805, -0.316], [-6.478, 0.0, -0.316], [-3.239, 0.0, -0.316], [-4.858, 2.805, -0.316], [0.0, 0.0, -0.316], [-1.619, 2.805, -0.316], [-3.239, 5.61, -0.316], [-6.478, -3.74, 0.316], [-1.619, 4.675, 0.316], [-4.858, -0.935, 0.316], [-6.478, 1.87, 0.316], [-1.619, -0.935, 0.316], [-3.239, 1.87, 0.316], [-4.858, 4.675, 0.316], [-6.478, -3.74, 2.296], [-1.619, 4.675, 2.296], [-4.858, -0.935, 2.296], [-6.478, 1.87, 2.296], [-1.619, -0.935, 2.296], [-3.239, 1.87, 2.296], [-4.858, 4.675, 2.296], [-4.858, -2.805, 2.929], [-6.478, 0.0, 2.929], [-3.239, 0.0, 2.929], [-4.858, 2.805, 2.929], [0.0, 0.0, 2.929], [-1.619, 2.805, 2.929], [-3.239, 5.61, 2.929], [-4.847, -2.751, 4.953], [-6.491, -0.031, 4.939], [-3.217, 0.042, 4.993], [-4.803, 2.823, 4.894], [-0.022, 0.012, 4.926], [-1.652, 2.786, 4.89], [-3.279, 5.669, 4.924], [-6.485, -3.704, 5.456], [-1.697, 4.655, 5.436], [-4.824, -0.878, 5.603], [-6.453, 1.893, 5.355], [-1.626, -0.91, 5.67], [-3.222, 1.892, 5.695], [-4.86, 4.68, 5.533], [-6.804, 0.069, 7.742], [-1.979, -0.287, 9.404], [-4.882, -2.82, 8.009], [-4.498, 2.566, 7.842], [-3.312, 5.456, 8.205], [-6.288, 1.871, 7.334], [-1.777, 4.531, 7.429], [-4.919, 4.577, 7.55], [-1.292, -1.085, 7.675], [-5.001, -0.859, 7.658], [-1.889, 2.588, 7.955], [-7.796, 2.889, 7.938], [-6.542, -3.687, 7.456], [-4.791, -0.309, 9.6], [-1.392, 2.838, 9.992], [-7.74, 3.096, 9.946], [-4.823, 1.837, 9.787], [-6.22, -3.584, 10.866], [-6.795, 0.13, 9.849], [-4.762, -2.397, 10.043], [-3.374, 4.599, 10.286], [-6.526, 1.888, 10.956], [-3.266, 2.407, 10.837], [-1.508, 4.706, 11.021], [-4.622, 5.93, 11.146], [-4.613, -0.155, 12.698], [-2.31, 6.81, 12.867], [-1.466, 2.632, 13.152], [-5.582, 3.917, 12.897], [-3.096, -2.042, 14.614], [-6.339, -4.927, 14.63], [-3.927, 2.072, 14.615], [-7.059, -0.598, 14.59], [-2.273, 0.251, 16.248], [-5.499, -2.541, 16.212], [-3.064, 4.48, 16.192], [-6.311, 1.666, 16.264], [-5.476, 4.018, 17.895], [-2.266, 6.783, 17.935], [-4.69, -0.228, 17.942], [-1.45, 2.618, 17.922], [-3.064, -2.096, 19.563], [-6.287, -4.881, 19.504], [-3.881, 2.129, 19.515], [-7.113, -0.675, 19.571], [-6.279, 1.752, 21.293], [-3.142, 4.406, 21.276], [-5.452, -2.627, 21.257], [-2.235, 0.267, 21.174]]}}], "notes_on_the_results": {"notes": ["in cell 1 one or more of the contact's atoms have at least four O neighbours, as in their oxide, which the mixed layer's thickness can miss; the barrier is that of this reacted interface", "in cell 1 the two interfaces together hold much more O than the semiconductor's formula gives, as the search could add and remove atoms; a real contact with less O to draw on could have another barrier", "at electron barriers under 0.37 eV the Fermi level is inside r²SCAN's own conduction band, whose electrons may hold the barrier up", "in its cell the two crystals have mixed, so the interface isn't abrupt: the barrier there is that of the mixed layer found, and not of the contact's own crystal and face, and the interface energy includes the heat of that reaction, as far as this thin cell and short search let it go", "the search could add or remove atoms at the chemical potentials given, as if from a reservoir, and the interface energy includes what that gained; had the two crystals been their only source, with pure elements left over, the same cells would give −0.62 J/m², or less if those elements reacted in turn"]}, "run_times": ["structure search with the learned potential PET-MAD (153 atoms): 485 s on 16 vCPUs (Intel Xeon).", "r²SCAN relaxation in our DFT code (153 atoms): 406 s on 16 vCPUs (Intel Xeon).", "r²SCAN single point in our DFT code (153 atoms): 832 s on 16 vCPUs (AMD EPYC)."]}